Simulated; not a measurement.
{"formula": "Al2TeO6", "space_group": "P4_2/mnm", "property": "electronic permittivity and Born charges", "method": {"name": "HSE06 perturbation theory, with the ions held, on the structure from r²SCAN", "program": "dft", "known_error": "In our tests of HSE06 on 19 crystals without moments, the electronic permittivity was typically 2% from the measured one, and at worst 35% too low."}, "notes": ["The indices and the reflectance, at normal incidence, hold well below the gap and above the vibrations, and the polarisability is by Clausius and Mossotti's relation. A single permittivity is a mean over directions, and the single index and the reflectance follow from the mean electronic permittivity. The principal indices are listed lowest first, and the birefringence is their spread.", "Tensors have x along a and y in the plane of a and b, and a Born tensor is that of the atom at its site's listed position, with a row for each direction of the field. An element's sites are numbered in the structure's order.", "The structure's stability wasn't tested in HSE06.", "The values leave out spin–orbit coupling.", "The remaining notes are on the crystal's structure and ground state.", "The gap in r²SCAN is typically 20 to 30% too narrow, by our tests."], "caution": "Some of these results are doubtful; see the notes after them.", "values": {"electronic_permittivity": 3.46, "refractive_index": 1.86, "principal_refractive_indices": [1.835, 1.835, 1.907], "birefringence": 0.072, "reflectance_below_the_gap": 0.09, "electronic_polarisability_Å3_per_formula_unit": 9.31, "electronic_permittivity_tensor": [[3.37, 0, 0], [0, 3.37, 0], [0, 0, 3.64]], "born_charges_e": [{"site": "Al", "mean": 3.23, "tensor": [[3.15, 0.3, 0], [0.3, 3.15, 0], [0, 0, 3.4]]}, {"site": "Te", "mean": 5.18, "tensor": [[5.11, 0.44, 0], [0.44, 5.11, 0], [0, 0, 5.31]]}, {"site": "O1", "mean": -2.03, "tensor": [[-2.13, -0.76, 0], [-0.76, -2.13, 0], [0, 0, -1.84]]}, {"site": "O2", "mean": -1.9, "tensor": [[-1.79, -0.46, -0.14], [-0.46, -1.79, -0.14], [-0.09, -0.09, -2.11]]}]}, "structure": {"cell": {"a": 4.455, "c": 8.724}, "sites": [["Al", "4e", 0, 0, 0.335], ["Te", "2a", 0, 0, 0], ["O", "4f", 0.3066, 0.3066, 0], ["O", "8j", 0.3038, 0.3038, 0.332]], "relaxed_in": "r²SCAN", "starting_structure": "a guess, made by putting other elements into another crystal's structure, and relaxing or resizing it with learned potentials"}, "ground_state": {"method": "r²SCAN", "program": "dft", "energy_above_hull_meV_per_atom": 0, "magnetic_order": "none"}, "notes_on_the_results": {"notes": ["Those differ slightly, which adds to the error of any difference between the runs, and can by itself fail a check.", "The field's first k-mesh was too coarse, so HSE06's response is from a finer one."]}, "run_times": {"this_property": ["HSE06 single point (18 atoms, 16 k-points): 6 s on 16 vCPUs (AMD EPYC).", "HSE06 DFPT permittivity and Born charges with their ground state (18 atoms, 16 k-points): 2.3 min on 16 vCPUs (AMD EPYC).", "HSE06 DFPT permittivity and Born charges with their ground state (18 atoms, 64 k-points, further k-points of its own for the field's response): 66 s on 16 vCPUs (AMD EPYC).", "Together these used 56 vCPU-minutes."]}}